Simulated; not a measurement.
{"formula": "LaSbO4", "space_group": "P2_1/c", "property": "spin–orbit splittings at the band edges", "method": {"name": "r²SCAN with spin–orbit coupling", "program": "dft", "known_error": "In our tests on 11 semiconductors with no atom heavier than tellurium, r²SCAN's split-off energies were typically 5% under the measured ones (in Carrier and Wei, arXiv:cond-mat/0403409), while its gaps are usually too narrow, and its spin splittings have had only one test against measurement (Sakano et al., arXiv:1205.3005)."}, "notes": ["The bands, and so the gap, were made self-consistent with spin–orbit coupling, with no atom moved.", "The crystal has an inversion, which with time reversal keeps every level twofold, so no band's spins are split.", "Coordinates of k are in the reciprocal axes of the conventional cell.", "The remaining notes are on the crystal's structure and ground state.", "A crystal with this formula and space group has been made, but this one began from another, predicted structure, and needn't have the same arrangement of atoms.", "The gap in r²SCAN is typically 20 to 30% too narrow, by our tests."], "values": {"r²SCAN_gap_without_the_coupling_eV": 3.04, "r²SCAN_gap_with_the_coupling_eV": 3.04, "valence_top_at": "near k = (0.17, 0, −0.33)", "conduction_bottom_at": "Γ", "valence_spin_splitting_meV": 0, "valence_spin_splitting_coefficient_α_eV_Å": 0, "conduction_spin_splitting_meV": 0, "conduction_spin_splitting_coefficient_α_eV_Å": 0}, "structure": {"cell": {"a": 7.731, "b": 5.602, "c": 7.785, "beta": 101.72}, "sites": [["La", "4e", 0.1556, 0.2299, 0.404], ["Sb", "4e", 0.3352, 0.7342, 0.2016], ["O", "4e", 0.122, 0.5266, 0.1728], ["O", "4e", 0.1701, 0.5038, 0.6363], ["O", "4e", 0.3319, 0.6567, 0.9488], ["O", "4e", 0.4444, 0.083, 0.7882]], "relaxed_in": "r²SCAN", "starting_structure": "a calculated one from the Alexandria database"}, "ground_state": {"method": "r²SCAN", "program": "dft", "energy_above_hull_meV_per_atom": 0, "magnetic_order": "none"}, "notes_on_the_results": {"notes": ["Without the coupling, neither edge is a threefold level that lies clear of the other bands, so no split-off energy is given."]}, "run_times": {"this_property": ["r²SCAN+SOC single point with band energies (24 atoms, 32 k-points, with a search for the band edges over many further k-points): 24 s on 16 vCPUs (AMD EPYC)."]}}